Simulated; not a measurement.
{"formula": "CaRh2Al9", "space_group": "I4_1/amd", "property": "Bader charges", "method": {"name": "r²SCAN, with Bader's analysis of the density", "program": "our DFT code", "known_error": "In our tests on over 100 crystals, our DFT code's and VASP's mean charges of an element differed by 0.01 e in the median, and by about 0.3 e at most, in perchlorates, where our DFT code's match a calculation with all the electrons."}, "notes": ["Sites are numbered by element in the order of the structure's list, and are given only where an element's atoms differ by 0.05 e or more.", "A Bader charge is not an oxidation state: in a salt it's usually smaller, and in an alloy it also counts how the atoms share the space.", "Our own script averages the atoms' charges, and gives any maximum of the density on a bond between two like atoms of a non-metal or metalloid to those atoms.", "Electrons between the atoms, as in an electride, count as an atom's unless the density has a maximum there."], "values": {"mean_charges_e": {"Ca": 1.36, "Rh": -4.35, "Al": 0.82}, "charges_of_unlike_sites_e": {"Al1": 1.13, "Al2": 0.78}, "mean_basin_volumes_Å3": {"Ca": 14.4, "Rh": 34.1, "Al": 12.9}}, "structure": {"origin_choice": 2, "cell": {"a": 10.76, "c": 6.849}, "sites": [["Ca", "4a", 0, 0.75, 0.125], ["Rh", "8d", 0, 0, 0.5], ["Al", "4b", 0, 0.25, 0.375], ["Al", "32i", 0.1226, 0.0502, 0.1854]], "relaxed_in": "r²SCAN", "starting_structure": "a calculated one from the Alexandria database"}, "ground_state": {"method": "r²SCAN", "program": "our DFT code", "energy_above_hull_meV_per_atom": 43, "magnetic_order": "none"}, "run_times": {"this_property": ["Our DFT code, r²SCAN single point with Bader charges (24 atoms, 256 k-points): 35 s on 16 vCPUs (AMD EPYC)."]}}